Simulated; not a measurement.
{"formula": "AcP5", "space_group": "P2_1/m", "property": "relaxed structure and formation energy", "method": {"name": "r²SCAN", "program": "dft", "known_error": "On compounds other than oxides and halides in our tests, it missed measured formation enthalpies by 0.06 eV per atom and volumes by 1.6% on average."}, "notes": ["A learned potential took the relaxation's first steps, and DFT finished it. No distortion of lower symmetry was looked for, except any that an order of spins or orbitals brings, so the crystal may be unstable against one.", "The values with spin–orbit coupling rest on a further run, with no atom moved. All the others leave it out.", "The hull is built from a list of measured and predicted phases of these elements, in the same method. Most of those were relaxed by a learned potential and then loosely by DFT, which in a few left the potential's cell as it was.", "A label such as P1 counts that element's sites, in the structure's order.", "The formation energy is relative to fcc Ac and black P (measured enthalpies usually start from red P or else from white P, which lies higher).", "Our list of phases has no other structure of this formula, so none was compared.", "Actinium has no stable isotope, so this crystal is radioactive."], "caution": "Some of these results are doubtful; see the notes after them.", "structure": {"cell": {"a": 5.226, "b": 9.822, "c": 5.657, "beta": 103.29}, "sites": [["Ac", "2e", 0.0259, 0.25, 0.3645], ["P", "2e", 0.3129, 0.25, 0.9253], ["P", "4f", 0.3074, 0.5367, 0.3942], ["P", "4f", 0.3868, 0.5878, 0.0475]], "relaxed_in": "r²SCAN", "before_relaxation": {"source": "a calculated one from the Alexandria database", "space_group": "P2_1/m", "cell": {"a": 4.93, "b": 9.832, "c": 5.791, "beta": 107.4}, "sites": [["Ac", "2e", 0.0847, 0.25, 0.3994], ["P", "2e", 0.2947, 0.25, 0.9484], ["P", "4f", 0.3044, 0.5512, 0.3834], ["P", "4f", 0.3801, 0.5902, 0.0348]]}}, "values": {"formation_energy_eV_per_atom": -0.69, "energy_above_hull_meV_per_atom": 0, "cohesive_energy_eV_per_atom": 4.1, "band_gap_eV": 0.13, "gap_is_direct": false, "least_direct_gap_eV": 0.78, "density_g_per_cm3": 4.49, "volume_Å3_per_atom": 23.55, "magnetic_order": "none", "formation_energy_with_spin_orbit_eV_per_atom": -0.688, "band_gap_with_spin_orbit_eV": 0.12, "least_direct_gap_with_spin_orbit_eV": 0.77, "dimensions_of_bonding": 3, "is_polar": false, "nearest_neighbours_Å": {"P–P": 2.16, "Ac–P": 3.16}, "neighbours": {"Ac": "8 P at 3.16 to 3.22 Å [AcP₈ square antiprism; 3 more P at 3.97 to 4.03 Å]", "P1": "2 P at 2.22 Å (92° apart) and 2 Ac at 3.18 Å", "P2": "2 P at 2.16 and 2.21 Å (103° apart) and 2 Ac at 3.16 and 3.22 Å", "P3": "3 P (1 at 2.16, 1 at 2.22 and 1 at 2.23 Å) and 1 Ac at 3.21 Å"}, "lowest_mixture_of_other_formulas": [{"formula": "AcP7", "space_group": "P2_1/c", "share_of_atoms": 0.8, "formation_energy_eV_per_atom": -0.546, "structure_is_by_analogy": true}, {"formula": "AcP2", "space_group": "Cc", "share_of_atoms": 0.2, "formation_energy_eV_per_atom": -1.235, "structure_is_by_analogy": true}], "energy_above_that_mixture_meV_per_atom": -6}, "notes_on_the_results": {"notes": ["With a gap as narrow as this crystal's, r²SCAN can put the wrong valley lowest, as it does in Ge.", "Through its 8 P, Ac shares edges with 2 Ac, and corners with 2 Ac.", "No moments survive from a start with parallel spins.", "The band gap is indirect, from the zone-boundary point k = (0.5, 0, 0) to the zone-boundary point k = (0, 0, 0.5). The least direct gap lies at the zone-boundary point k = (0.5, 0, 0). Here k is in the reciprocal axes of the conventional cell.", "In r²SCAN, a gap as narrow as this crystal's is often half the real one, or less."]}, "run_times": {"relaxation_and_ground_state": ["The learned potential PET-MAD, first guess at the structure, which DFT may not use (12 atoms): 17 s on 4 vCPUs (AMD EPYC).", "r²SCAN single point, 6 runs (12 atoms): from 11 s (48 k-points, light settings) to 53 s (144 k-points) on 4 vCPUs (Intel Xeon), summing to 3.0 min.", "r²SCAN relaxation, 2 runs (12 atoms): 10 s (60 k-points, 2 steps) and 2.9 min (90 k-points, 22 steps) on 16 vCPUs.", "r²SCAN single point with band energies, 2 runs (12 atoms, 84 k-points): 5 s (bands at 38 k-points) and 23 s (bands at 174 k-points) on 16 vCPUs.", "r²SCAN single point with band energies (12 atoms, 84 k-points, bands at 10 k-points): 27 s on 4 vCPUs (Intel Xeon).", "r²SCAN+SOC single point with band energies (12 atoms, 48 k-points, bands at 12 k-points): 22 s on 16 vCPUs (AMD EPYC).", "Together these used 77 vCPU-minutes."]}}